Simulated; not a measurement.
{"formula": "Ba3MgSi2", "space_group": "Ibam", "property": "band gap under pressure", "method": {"name": "r²SCAN, from cells of slightly less and more volume with the shape and atoms relaxed, at 0 K", "program": "dft", "known_error": "In our tests of r²SCAN on nine mostly stiff crystals without moments, the gap's dE/d ln V was on average 1.0 eV from the measured one and its dE/dP 7 meV per GPa, though a soft crystal's error per GPa can be many times that."}, "caution": "The crystal's structure or ground state is in some doubt; see the notes after the results.", "values": {"gap_slope_with_pressure_meV_per_GPa": -64.7, "gap_slope_with_log_volume_eV": 1.68, "least_direct_gap_slope_with_log_volume_eV": 1.68, "hydrostatic_bulk_modulus_GPa": 25.9}, "structure": {"cell": {"a": 7.806, "b": 15.335, "c": 6.966}, "sites": [["Ba", "4a", 0, 0, 0.25], ["Ba", "8j", 0.1877, 0.3197, 0], ["Mg", "4b", 0.5, 0, 0.25], ["Si", "8j", 0.207, 0.6067, 0]], "relaxed_in": "r²SCAN", "starting_structure": "a calculated one from the Alexandria database"}, "ground_state": {"method": "r²SCAN", "program": "dft", "energy_above_hull_meV_per_atom": 77, "band_gap_eV": 0.25, "magnetic_order": "none"}, "notes_on_the_results": {"notes": ["With 1% less and more volume (steps of 0.01 in ln V), and the shape and atoms relaxed, the pressure changes by +0.26 and −0.25 GPa, which is a bulk modulus of 25.9 GPa. Each 1% of volume changes a by 0.48%, b by 0.13% and c by 0.39%.", "The r²SCAN gap changes by −17 meV when squeezed and by +17 meV when stretched, so dE/d ln V is 1.68 eV and dE/dP is −64.7 meV per GPa.", "The gap stays direct, so the least direct gap has nearly the same slope.", "The remaining notes are on the crystal's structure and ground state.", "In r²SCAN, a gap as narrow as this crystal's is often half the real one, or less."]}, "run_times": {"this_property": ["r²SCAN relaxation in a fixed cell, 6 runs (12 atoms, 96 k-points): from 7 s (1 step) to 15 s (3 steps) on 16 vCPUs, summing to 64 s.", "r²SCAN single point with band energies, 3 runs (12 atoms, 48 k-points): from 7 s to 13 s (both of those: bands at 76 k-points) on 16 vCPUs, summing to 30 s.", "Together these used 25 vCPU-minutes."]}}